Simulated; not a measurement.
{"formula": "Ca2ScSbO6", "space_group": "P2_1/c", "property": "point defect", "of": {"defect": "Si on Sb's site"}, "method": {"name": "r²SCAN supercell at one k-point, searched from several starting structures in PBEsol, corrected for its size, and set against HSE06's band edges", "program": "VASP 6.6.1, with our DFT code for the band edges and the permittivity, and pydefect 0.10.1 for the correction", "known_error": "Twenty-four acceptors' levels were 0.26 eV from measured ones on average, and mostly too deep, and localised holes were up to 0.8 eV too deep; formation energies were 0.5 eV off for Schottky and Frenkel pairs, nearly all in halides, and a like calculation of neutral oxygen vacancies was 0.8 eV off."}, "notes": ["Charges from +3 to −1 were calculated, in a supercell of 80 atoms whose images lie 11.0 Å apart. There, at one mean-value k-point, away from Γ, VASP relaxed 19 defect structures with PBEsol, and then, with r²SCAN, the best at each charge that the defect held. A relaxation stops, often at its first step in the second functional, once it is predicted to gain under 4 meV more in the first or 8 meV in the second, and that gain is counted. One that runs out of steps may have up to 50 meV left. The size correction (after Kumagai and Oba) uses a static permittivity of 16 to 21 by axis.", "Each charge's spin was chosen at a k-point that splits degenerate levels, and in PBEsol unless another came close there, so a higher one may be the true one. This Si has no valence electron left to give once the defect's charge is −1, so at +3 the further holes are on the host's atoms. Only the nearest neighbours are listed, so longer bonds may be left out. HSE06 often makes so wide a gap too narrow, by a few tenths of an eV or, in the widest, by over 2 eV, so levels may lie further from one edge or both than is given, and one just inside the true gap may be missed. The edges' error also passes into the formation energies of charged states, and of those with a shallow or localised carrier.", "The remaining notes are on the crystal's structure and ground state.", "The gap in r²SCAN is typically 20 to 30% too narrow, by our tests."], "caution": "Some of these results are doubtful; see the notes after them.", "structure": {"cell": {"a": 5.49, "b": 5.643, "c": 9.582, "beta": 124.96}, "sites": [["Ca", "4e", 0.2624, 0.05, 0.7497], ["Sc", "2a", 0, 0, 0], ["Sb", "2d", 0.5, 0, 0.5], ["O", "4e", 0.1615, 0.0329, 0.2574], ["O", "4e", 0.2583, 0.6974, 0.049], ["O", "4e", 0.3582, 0.211, 0.0519]], "relaxed_in": "r²SCAN", "starting_structure": "a calculated one from the Materials Project"}, "values": {"host_band_gap_eV": 5.78, "stable_charges": [0, -1], "further_charges_may_be_stable": true, "transition_levels": [{"charges": "0/-1", "above_valence_band_eV": 1.6, "below_conduction_band_eV": 4.18, "kind": "hole localised at the defect"}], "formation_energy_with_fermi_level_at_valence_band_top_eV": {"0": 2.78, "-1": 4.38}, "formation_energy_with_fermi_level_in_mid_gap_eV": 1.49, "growth_for_these_energies": {"favours_the_defect": "most", "chemical_potentials_from_elements_at_0_K_eV": {"Si": -7.83, "Sb": -4.01}, "in_equilibrium_with": ["O₂ gas at 1000 K and 1 bar", "solid Sc₂O₃ from the Materials Project", "solid Ca₂SiO₄ from the Materials Project"]}, "unpaired_electrons": {"0": 1, "-1": 0}, "capture_of_a_carrier": {"charge_before": 0, "captures": "electron", "zero_phonon_line_eV": 4.18, "relaxation_energy_eV": 1.29, "mean_phonon_energy_meV": 65, "huang_rhys_factor": 19.7, "classical_barrier_to_nonradiative_capture_eV": 1.63, "emission_peak_if_radiative_eV": 2.89, "emission_width_at_300_K_eV": 0.74}}, "ground_state": {"method": "r²SCAN", "program": "our DFT code", "energy_above_hull_meV_per_atom": 0, "magnetic_order": "none"}, "notes_on_the_results": {"notes": ["Aligned by the mean electrostatic potential, HSE06's valence-band top lies 0.78 eV below r²SCAN's, and its conduction-band bottom 0.46 eV above r²SCAN's, whose gap is 4.54 eV with the supercell's settings. These values leave out spin–orbit coupling, which hardly changes the ground state's gap. Unless it is said below, a deep level stays put while those edges move, so its depth changes by that edge's shift.", "At the level (0/−1) the hole is localised on a pair of O that were 2.60 Å apart. Its energy is taken from the orbital that it empties, in the distorted cell with that orbital filled, since r²SCAN would spread it out, and moves with the valence-band top from r²SCAN to HSE06.", "At a charge of −1, it has 6 O at 1.84 Å, where Sb had 6 O at 1.99 Å. At a charge of +1, with two unpaired electrons and 85% of the atoms' spin on six O, it has 6 O at 1.78 to 1.81 Å, where Sb had 6 O at 1.99 Å. At a charge of +2, with one unpaired electron and 68% of the atoms' spin on three O, it has 6 O at 1.69 to 1.91 Å, where Sb had 6 O at 1.99 Å, and lies 0.3 Å off the site, and one O atom has moved 0.8 Å off its site, and two O have formed a bond of 1.50 Å. At a charge of +3, it has 6 O at 1.68 to 1.91 Å, where Sb had 6 O at 1.99 Å, and lies 0.3 Å off the site, and one O atom has moved 0.8 Å off its site, and two O have formed a bond of 1.49 Å. At a charge of 0 the defect has the localised hole. It is shared by two O, which close from 2.60 to 2.32 Å and hold 44% and 39% of its orbital.", "At a charge of 0 the defect can capture an electron from the conduction-band bottom, which frees 4.18 eV. The atoms then move, by 1.9 amu^½ Å in mass-weighted distance, and give 1.29 eV to phonons, so the emission peaks at 2.89 eV. Of that relaxation, 0.40 eV is the correction for the cell's size, mostly for the ions' polarisation beyond it. The motion and its forces are only those within the cell. By the forces that set off that motion, the phonons' mean energy is 65 meV, and so the Huang–Rhys factor is 20. That makes the band 0.68 eV wide at half its height in the cold, and 0.74 eV at 300 K. The two states' parabolas cross 1.6 eV up, which is the classical barrier to capture without light. Any error in HSE06's gap passes into these energies. Stiff modes rule the phonons' mean energy, so the Huang–Rhys factor is a lower bound. The electron is taken from its band's edge, though by this method it first traps itself in this crystal, by 0.60 eV, which would lower the zero-phonon line by as much. In our tests in GaN, this method's emission peaks were 0.15 to 0.9 eV too low.", "The spin isn't settled, since with three unpaired electrons the charge of +2 lies only about 0.08 eV higher than with one.", "At a charge of +1, but for the move of the valence-band top to HSE06's, holes are bound hardly more deeply than in the perfect crystal, if at all, and may lie on the host. So that charge isn't counted. By this method a hole also traps itself in the perfect crystal, by 0.64 eV, so no more than the rest of its depth binds it to the defect. Whether a charge more positive than 0 is stable isn't known, since that turns on an energy that this method can't give.", "These numbers aren't settled, and are only for information. With the Fermi level at the valence-band top, the formation energy came out at 0.93 eV at a charge of +3, 1.09 eV at +2 and 1.87 eV at +1. Counted from the valence-band top, the runs put the level (+3/+2) at 0.15 eV, the level (+2/+1) at 0.79 eV and the level (+1/0) at 0.91 eV.", "O₂ is taken as no richer than at 1000 K and 1 bar, and all else is at 0 K. With the Fermi level less than 1.40 eV below the conduction-band bottom its energy is below zero, so it would form until it had pushed the Fermi level back."]}, "run_times": {"this_property": ["Our DFT code, r²SCAN single point (20 atoms, 36 k-points): 13 s on 4 vCPUs (AMD EPYC).", "Our DFT code, HSE06 single point with band energies (20 atoms, 24 k-points, bands at 1 k-point): 56 s on 16 vCPUs (AMD EPYC).", "Our DFT code, r²SCAN single point with band energies (20 atoms, 72 k-points, bands at 4 k-points): 20 s on 4 vCPUs (AMD EPYC).", "Our DFT code, r²SCAN DFPT Γ-point phonons, permittivity and Born charges with their ground state (20 atoms, 36 k-points, further k-points of its own for the field's response): 42 s on 16 vCPUs (AMD EPYC).", "pydefect, finite-size charge corrections, 29 runs: 2 to 4 s each on 4 vCPUs, summing to 71 s.", "Its runs, timed or not, include those on the perfect crystal, and any on an element, but not those behind its hull of competing phases."]}}